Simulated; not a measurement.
{"series": "Exchange of Cp in RuCpEt(CO)2 with a co-reactant, in the gas", "what_changes": "the co-reactant", "about": "These values are gathered from the members' own records, and the series may have further members that aren't given here. A pair of members is compared in the methods that have both. The methods disagree on it if two put it in opposite orders, each by more than any stated margin, and it's otherwise too close to tell if one is within that margin. Signs are counted likewise. A percentage is null where the mean size is within the margin. Agreement between methods doesn't show that they're right.", "quantities": [{"quantity": "the reaction's enthalpy at 298 K, in kJ/mol", "methods_and_checks": ["Single points, in Gaussian bases, on PBE0-D3(BJ) structures, with shared vibrational and spin–orbit terms. CCSD(T) is in a triple-zeta basis, with MP2's correction to quadruple zeta. A member may never have been made. The check that follows covers only the members that are marked as within it. On 30 measured exchange enthalpies (nearly all the mean, per ligand, of replacing all of a centre's halides, methyls or hydrides with HF or water), ωB97M-V is off by a mean of 5 kJ/mol (11%), and passes the marks that were set beforehand."]}, {"quantity": "the saddle point's enthalpy over the separate reactants at 298 K, in kJ/mol", "methods_and_checks": ["Single points, in Gaussian bases, on PBE0-D3(BJ) structures, with shared vibrational and spin–orbit terms. CCSD(T) is in a triple-zeta basis, with MP2's correction to quadruple zeta. A member may never have been made. The check that follows covers only the members that are marked as within it. A check on 9 measured activation energies (of β-hydride elimination from alkyls of B, Al and Ga, and of the decay of SiH4, Si2H6 and GeH4) missed its marks, as only 5 gave a saddle in PBE0. With ωB97M-V added for such saddles, 9 of the same cases give one, and ωB97M-V is off by a mean of 10 kJ/mol (6.3%), and most on Si2H6, whose saddle lies under its products. Its changes between like molecules are 83% off, and too few are clear for a verdict. Any complex of the two reactants isn't calculated here. Where a Lewis acid meets a base such as NH3 or H2O, the barrier from their complex can be higher by 100 kJ/mol or more."], "members": [{"member": "H2, which leaves H on the centre and gives H–Cp", "note": "Oxidative addition followed by reductive elimination, a common path on a centre with d electrons to spare, wasn't searched.", "ωB97M-V": 214.4, "PBE0-D3(BJ)": 191.7, "r²SCAN-D4": 184.9, "ωB97M(2)": 221.8, "CCSD(T)": 214.1}, {"member": "HF, which leaves F on the centre and gives H–Cp", "note": "In enthalpy the saddle lies below the separate products, so parting those takes more than this barrier. ", "ωB97M-V": 109.1, "PBE0-D3(BJ)": 91.9, "r²SCAN-D4": 66.5, "ωB97M(2)": 121.1, "CCSD(T)": 120.4}, {"member": "NH3, which leaves NH2 on the centre and gives H–Cp", "note": "PBE0-D3(BJ) gave no saddle here that could be followed down to both sides, so for this barrier the structures and vibrations of the saddle and the reactants are ωB97M-V's. In enthalpy the saddle lies below the separate products, so parting those takes more than this barrier.", "ωB97M-V": 176.7, "PBE0-D3(BJ)": 149.4, "r²SCAN-D4": 134.9, "ωB97M(2)": 179.8, "CCSD(T)": 171.3}, {"member": "H2O, which leaves OH on the centre and gives H–Cp", "note": "In enthalpy the saddle lies below the separate products, so parting those takes more than this barrier.", "ωB97M-V": 147.8, "PBE0-D3(BJ)": 126.8, "r²SCAN-D4": 104.6, "ωB97M(2)": 152.6, "CCSD(T)": 148.3}], "agreement": {"margin": 4.0, "all methods": {"on_each_member's_sign": {"agree": 4, "disagree": 0}, "on_each_pair's_order": {"agree": 6, "disagree": 0}}, "PBE0-D3(BJ) against ωB97M-V": {"on_each_member's_sign": {"agree": 4, "disagree": 0}, "on_each_pair's_order": {"agree": 6, "disagree": 0}, "mean_difference": -22.1, "mean_absolute_difference_as_percent_of_the_mean_size": 13.6, "mean_absolute_difference_in_changes_between_members_as_percent_of_their_mean_size": 9.3}, "r²SCAN-D4 against ωB97M-V": {"on_each_member's_sign": {"agree": 4, "disagree": 0}, "on_each_pair's_order": {"agree": 6, "disagree": 0}, "mean_difference": -39.3, "mean_absolute_difference_as_percent_of_the_mean_size": 24.2, "mean_absolute_difference_in_changes_between_members_as_percent_of_their_mean_size": 12.2}, "ωB97M(2) against ωB97M-V": {"on_each_member's_sign": {"agree": 4, "disagree": 0}, "on_each_pair's_order": {"agree": 6, "disagree": 0}, "mean_difference": 6.83, "mean_absolute_difference_as_percent_of_the_mean_size": 4.2, "mean_absolute_difference_in_changes_between_members_as_percent_of_their_mean_size": 8.5}, "CCSD(T) against ωB97M-V": {"on_each_member's_sign": {"agree": 4, "disagree": 0}, "on_each_pair's_order": {"agree": 6, "disagree": 0}, "mean_difference": 1.53, "mean_absolute_difference_as_percent_of_the_mean_size": 2.7, "mean_absolute_difference_in_changes_between_members_as_percent_of_their_mean_size": 14.8}}}]}